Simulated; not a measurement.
{"material": "amorphous Y₀.₉Nb₀.₁O₁.₆ on GaN", "family": "amorphous insulators on GaN and silicon carbide", "design": {"channel": "GaN", "host": "Y", "guest": "Nb", "share": 0.1, "nitrogen": 0}, "what": "one cell of amorphous Y₀.₉Nb₀.₁O₁.₆", "formula": "Nb4Y34O61", "method": "Quenched from the melt with the learned potential PET-MAD, which also gave the vibrations, and relaxed with its cell in r²SCAN (our DFT code). The gap with vibrations is from one snapshot, so its difference from the gap at rest is noisy. A gap is at Γ. It passes over one filled level for every 20 anions, and up to as many empty ones that are spread over fewer than ten atoms. The optical permittivity is from r²SCAN in VASP.", "check_against_measurements": {"summary": "Barriers for holes were compared with 18 photoemission values from three groups, mostly of simple oxides on GaN. A change of insulator within one group's values was 0.63 eV off, against 1.03 eV for predicting no change, but among the metal oxides alone it was hardly better than predicting no change. Barriers for electrons failed the same check (1.6 eV off, no better than no change), and oxynitrides, the interface's own dipole and the other properties are unchecked.", "properties": {"barrier for holes": {"bar": "missed, with an error in a change of 0.63 eV, where 0.5 was allowed and predicting no change gives 1.03", "least_change_taken_as_resolved": "0.65 eV"}}, "failed": {"barrier for electrons": "an error in a change of 1.63 eV, against a bar of 0.50 and 1.60 for predicting no change"}}, "known_limit": "Against 12 measured cases on GaN and SiC, ten of this method's conduction edges were within about 0.8 eV, as often high as low. MgO's was about 3 eV too low, and that of an oxide of Al and Ti 1.5 eV too high. So a change in the barrier for electrons between insulators was no better than predicting none.", "caveats": ["By our own rule, a cell is partly crystallised if its cations' strongest Bragg peak is over half a perfect crystal's. Glassy ones have 0.15 to 0.4 of it, and some lie between.", "The hybrid's gaps of these glasses can miss those of real films by about 2 eV either way. Silica's is 9.9 eV against a measured 8.9 (Afanas'ev and Stesmans, 2000), and MgO's barriers on GaN are 2.3 eV for holes and 0.1 for electrons, against a measured 1.2 and 2.8 (Supardan and colleagues, 2019)."], "quench_ps": 13.8, "partly_crystallised": false, "density_g_cm3": 4.777, "optical_permittivity_zz": 3.777, "gap_ev": {"r2scan": 4.026, "hse06": 5.031, "dielectric_dependent_pbe0": 5.839, "dielectric_dependent_pbe0_with_vibrations": 5.681}, "cations": {"Nb": {"anions_around": 5.5, "median_bond_angstrom": 1.927}, "Y": {"anions_around": 6.206, "median_bond_angstrom": 2.274}}, "largest_force_left_ev_angstrom": 0.034, "structure_from_learned_potential": {"lattice_angstrom": [[11.505, 0.0, 0.0], [0.0, 11.505, 0.0], [0.0, 0.0, 11.505]], "sites_fractional": [["O", 0.6181, 0.0277, 0.498], ["Y", 0.0292, 0.2226, 0.0958], ["Y", 0.9735, 0.9911, 0.3207], ["Y", 0.9492, 0.5046, 0.2695], ["O", 0.7533, 0.6301, 0.6983], ["O", 0.2942, 0.1744, 0.4713], ["O", 0.1284, 0.9194, 0.4209], ["Y", 0.544, 0.8639, 0.4928], ["Y", 0.6579, 0.5162, 0.1395], ["Y", 0.1012, 0.949, 0.8495], ["O", 0.001, 0.1199, 0.7776], ["O", 0.9347, 0.4062, 0.4454], ["Y", 0.3427, 0.8328, 0.7138], ["Y", 0.801, 0.7443, 0.3504], ["O", 0.7942, 0.3627, 0.2592], ["O", 0.7737, 0.2102, 0.4473], ["O", 0.5198, 0.2605, 0.527], ["O", 0.4148, 0.5185, 0.5274], ["Y", 0.4678, 0.1139, 0.4011], ["O", 0.3273, 0.085, 0.2581], ["Y", 0.589, 0.5821, 0.5888], ["Nb", 0.2489, 0.0396, 0.1173], ["O", 0.1125, 0.317, 0.9047], ["O", 0.3976, 0.1001, 0.0427], ["O", 0.7598, 0.1894, 0.7112], ["Y", 0.3888, 0.5174, 0.3306], ["O", 0.9301, 0.9369, 0.9362], ["Y", 0.7833, 0.0535, 0.5722], ["O", 0.9616, 0.6565, 0.3949], ["Y", 0.3756, 0.4733, 0.8144], ["O", 0.5737, 0.1427, 0.2303], ["O", 0.8889, 0.1471, 0.2346], ["Y", 0.5945, 0.9285, 0.8308], ["O", 0.7143, 0.7806, 0.9091], ["O", 0.2583, 0.0143, 0.7385], ["O", 0.4797, 0.8739, 0.9762], ["O", 0.3481, 0.3523, 0.967], ["Y", 0.81, 0.8642, 0.0508], ["O", 0.4238, 0.666, 0.8191], ["O", 0.5306, 0.1097, 0.8129], ["O", 0.0275, 0.6122, 0.6171], ["Y", 0.8741, 0.5022, 0.6026], ["Y", 0.6355, 0.3506, 0.3948], ["O", 0.5287, 0.8318, 0.6805], ["O", 0.604, 0.338, 0.09], ["O", 0.6525, 0.715, 0.4639], ["Nb", 0.0577, 0.2708, 0.7612], ["O", 0.2225, 0.8004, 0.8699], ["O", 0.5231, 0.6131, 0.0399], ["Nb", 0.9112, 0.2578, 0.3744], ["O", 0.2786, 0.8813, 0.1346], ["O", 0.2322, 0.4912, 0.6932], ["Y", 0.8239, 0.0985, 0.8624], ["O", 0.8695, 0.2432, 0.9894], ["O", 0.881, 0.9015, 0.4744], ["O", 0.8478, 0.8826, 0.2301], ["O", 0.2239, 0.4204, 0.4202], ["O", 0.9421, 0.386, 0.7423], ["O", 0.1044, 0.0672, 0.1945], ["Y", 0.0321, 0.7884, 0.5308], ["O", 0.0182, 0.8475, 0.7103], ["O", 0.2162, 0.7455, 0.6157], ["O", 0.8112, 0.6191, 0.2044], ["O", 0.4118, 0.3166, 0.3138], ["O", 0.1789, 0.0812, 0.9712], ["Y", 0.6231, 0.6122, 0.8725], ["Y", 0.2119, 0.2611, 0.3212], ["Y", 0.3682, 0.7222, 0.9923], ["Y", 0.8529, 0.7742, 0.7754], ["O", 0.5623, 0.466, 0.7565], ["Y", 0.9158, 0.4636, 0.9301], ["Y", 0.439, 0.2698, 0.1327], ["O", 0.2204, 0.2699, 0.1279], ["Y", 0.1962, 0.0507, 0.5581], ["O", 0.0145, 0.1465, 0.445], ["Y", 0.3375, 0.3368, 0.5646], ["O", 0.3595, 0.941, 0.5093], ["Y", 0.2976, 0.859, 0.3408], ["O", 0.767, 0.9518, 0.7399], ["O", 0.4872, 0.9008, 0.3032], ["Y", 0.3516, 0.1519, 0.8548], ["O", 0.7005, 0.0227, 0.0261], ["O", 0.7475, 0.5102, 0.9676], ["O", 0.3946, 0.2933, 0.7391], ["O", 0.6997, 0.4437, 0.5409], ["O", 0.0448, 0.4492, 0.0794], ["O", 0.288, 0.6783, 0.3715], ["Y", 0.5897, 0.2734, 0.7055], ["O", 0.0349, 0.3189, 0.2642], ["O", 0.2325, 0.5567, 0.9363], ["O", 0.1655, 0.245, 0.6485], ["Y", 0.525, 0.9788, 0.132], ["Y", 0.2082, 0.5777, 0.5255], ["Nb", 0.2144, 0.431, 0.0443], ["O", 0.5731, 0.5076, 0.3105], ["Y", 0.1303, 0.6481, 0.7835], ["O", 0.2894, 0.5018, 0.1629], ["O", 0.9634, 0.6353, 0.8688], ["Y", 0.7322, 0.2089, 0.1332]]}, "structure_after_r2scan": {"lattice_angstrom": [[11.586, 0.131, -0.081], [0.131, 11.29, -0.013], [-0.081, -0.013, 11.618]], "sites_fractional": [["O", 0.6154, 0.022, 0.493], ["Y", 0.0207, 0.2238, 0.1005], ["Y", 0.9773, 0.9943, 0.3181], ["Y", 0.9478, 0.5156, 0.2687], ["O", 0.755, 0.6274, 0.7074], ["O", 0.2949, 0.1797, 0.4754], ["O", 0.1299, 0.9201, 0.4201], ["Y", 0.5387, 0.8585, 0.486], ["Y", 0.6599, 0.5154, 0.1467], ["Y", 0.1012, 0.9478, 0.8478], ["O", 0.9962, 0.1169, 0.7796], ["O", 0.9241, 0.4176, 0.4407], ["Y", 0.3462, 0.8241, 0.7249], ["Y", 0.8, 0.757, 0.3528], ["O", 0.7883, 0.3662, 0.2583], ["O", 0.7828, 0.2075, 0.4473], ["O", 0.522, 0.2607, 0.5267], ["O", 0.4182, 0.5229, 0.5281], ["Y", 0.4639, 0.1165, 0.3965], ["O", 0.3121, 0.0806, 0.2634], ["Y", 0.5886, 0.5906, 0.6009], ["Nb", 0.2469, 0.047, 0.1118], ["O", 0.1012, 0.3194, 0.9119], ["O", 0.3992, 0.1036, 0.0473], ["O", 0.7603, 0.1892, 0.7102], ["Y", 0.3883, 0.515, 0.332], ["O", 0.9288, 0.9294, 0.9322], ["Y", 0.7768, 0.0512, 0.5718], ["O", 0.9646, 0.6699, 0.3883], ["Y", 0.377, 0.4698, 0.8212], ["O", 0.5692, 0.1394, 0.2256], ["O", 0.8899, 0.1534, 0.2342], ["Y", 0.5958, 0.9225, 0.823], ["O", 0.7144, 0.781, 0.9113], ["O", 0.2642, 0.0083, 0.7373], ["O", 0.4725, 0.8778, 0.9588], ["O", 0.3385, 0.3386, 0.9631], ["Y", 0.8151, 0.8581, 0.0528], ["O", 0.4231, 0.6628, 0.8265], ["O", 0.5385, 0.1074, 0.8119], ["O", 0.029, 0.6118, 0.6124], ["Y", 0.8728, 0.5041, 0.6056], ["Y", 0.6404, 0.3527, 0.4043], ["O", 0.5288, 0.814, 0.6734], ["O", 0.6001, 0.3388, 0.0875], ["O", 0.6607, 0.7126, 0.4693], ["Nb", 0.0574, 0.2662, 0.7661], ["O", 0.2204, 0.7955, 0.8713], ["O", 0.5234, 0.6172, 0.0464], ["Nb", 0.9128, 0.2646, 0.371], ["O", 0.2878, 0.8842, 0.1262], ["O", 0.2399, 0.496, 0.6933], ["Y", 0.8196, 0.0962, 0.8627], ["O", 0.8632, 0.2408, 0.9915], ["O", 0.8836, 0.9104, 0.4727], ["O", 0.8477, 0.8913, 0.2296], ["O", 0.2249, 0.4253, 0.4228], ["O", 0.9432, 0.3853, 0.7416], ["O", 0.0927, 0.05, 0.1726], ["Y", 0.0321, 0.7933, 0.5312], ["O", 0.0167, 0.8431, 0.7125], ["O", 0.2168, 0.7545, 0.6182], ["O", 0.8061, 0.6313, 0.2063], ["O", 0.4081, 0.3101, 0.3165], ["O", 0.1887, 0.0809, 0.9594], ["Y", 0.6227, 0.6119, 0.8822], ["Y", 0.2086, 0.2637, 0.3249], ["Y", 0.3661, 0.7265, 0.9958], ["Y", 0.8548, 0.7739, 0.781], ["O", 0.5625, 0.4673, 0.7638], ["Y", 0.916, 0.4621, 0.9301], ["Y", 0.437, 0.2766, 0.1343], ["O", 0.2126, 0.2557, 0.1283], ["Y", 0.2057, 0.0472, 0.5563], ["O", 0.0312, 0.1591, 0.4321], ["Y", 0.3396, 0.3395, 0.5686], ["O", 0.3629, 0.9471, 0.4953], ["Y", 0.2972, 0.866, 0.3299], ["O", 0.7642, 0.9487, 0.7375], ["O", 0.4893, 0.8947, 0.2951], ["Y", 0.3583, 0.1468, 0.8546], ["O", 0.7009, 0.0183, 0.0264], ["O", 0.7514, 0.5125, 0.9775], ["O", 0.3998, 0.2919, 0.7398], ["O", 0.6966, 0.4419, 0.5538], ["O", 0.0435, 0.4553, 0.0817], ["O", 0.2904, 0.6818, 0.3687], ["Y", 0.592, 0.277, 0.7041], ["O", 0.0327, 0.328, 0.2635], ["O", 0.2305, 0.5528, 0.9391], ["O", 0.1701, 0.2415, 0.6615], ["Y", 0.5254, 0.975, 0.1252], ["Y", 0.2164, 0.5861, 0.5251], ["Nb", 0.2092, 0.424, 0.0413], ["O", 0.5701, 0.5031, 0.3102], ["Y", 0.1285, 0.6464, 0.7806], ["O", 0.2972, 0.4782, 0.1612], ["O", 0.9667, 0.6328, 0.8694], ["Y", 0.7273, 0.2054, 0.134]]}, "run_times": ["r²SCAN and HSE06 on the channel's crystal in our DFT code (4 atoms): 11 s on 16 vCPUs (Intel Xeon).", "melt, quench and vibrations of the glass with PET-MAD, 6 runs (99 atoms): 1,892 to 1,961 s each on 4 vCPUs (AMD EPYC).", "r²SCAN relaxation of the glass in our DFT code, 6 runs (99 atoms): 139 to 394 s each on 16 vCPUs (AMD EPYC).", "levels of the glass in our DFT code, once with HSE06 and twice with dielectric-dependent PBE0, 6 runs (99 atoms): 186 to 513 s each on 16 vCPUs (AMD EPYC).", "melt and quench of the insulator on the channel with PET-MAD, 10 runs (281 atoms): 784 to 1,412 s each on 16 vCPUs (AMD EPYC, Intel Xeon).", "r²SCAN relaxation of the stack in our DFT code, 10 runs (371 atoms): 398 to 1,115 s each on 16 vCPUs (AMD EPYC, Intel Xeon)."]}